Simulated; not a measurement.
{"formula": "Rb2NbSe3", "space_group": "P-1", "property": "relaxed structure and formation energy", "method": {"name": "r²SCAN+rVV10", "program": "dft"}, "notes": ["A learned potential took the relaxation's first steps, and DFT finished it. No distortion of lower symmetry was looked for, except any that an order of spins or orbitals brings, so the crystal may be unstable against one.", "The hull is built from a list of measured and predicted phases of these elements, in the same method. Most of those were relaxed by a learned potential and then loosely by DFT, which in a few left the potential's cell as it was.", "In our tests the cohesive energies of 22 transition metals missed by 0.4 eV per atom on average, and a compound carries its elements' errors in proportion.", "A label such as Rb1 counts that element's sites, in the structure's order.", "The formation energy is relative to bcc Rb, bcc Nb and trigonal Se.", "Our list of phases has no other structure of this formula, so none was compared.", "The gap in r²SCAN+rVV10 is typically 20 to 30% too narrow, by our tests."], "structure": {"cell": {"a": 7.255, "b": 7.736, "c": 8.817, "alpha": 73.89, "beta": 68.94, "gamma": 66.37}, "sites": [["Rb", "2i", 0.0859, 0.1925, 0.1408], ["Rb", "2i", 0.3483, 0.5578, 0.3077], ["Nb", "2i", 0.3765, 0.052, 0.6677], ["Se", "2i", 0.1544, 0.3712, 0.7196], ["Se", "2i", 0.2657, 0.9363, 0.488], ["Se", "2i", 0.3933, 0.8196, 0.9124]], "relaxed_in": "r²SCAN+rVV10", "before_relaxation": {"source": "a calculated one from the Open Quantum Materials Database", "space_group": "P-1", "cell": {"a": 7.387, "b": 7.865, "c": 8.979, "alpha": 74.55, "beta": 68.74, "gamma": 66.42}, "sites": [["Rb", "2i", 0.0883, 0.1925, 0.1385], ["Rb", "2i", 0.3367, 0.565, 0.3071], ["Nb", "2i", 0.3787, 0.0525, 0.667], ["Se", "2i", 0.1684, 0.3708, 0.7204], ["Se", "2i", 0.2607, 0.9511, 0.4859], ["Se", "2i", 0.3867, 0.8216, 0.9065]]}}, "values": {"formation_energy_eV_per_atom": -1.271, "energy_above_hull_meV_per_atom": 29, "cohesive_energy_eV_per_atom": 4.03, "band_gap_eV": 1.21, "gap_is_direct": false, "least_direct_gap_eV": 1.35, "density_g_per_cm3": 3.98, "volume_Å3_per_atom": 34.83, "magnetic_order": "none", "dimensions_of_bonding": 3, "is_polar": false, "nearest_neighbours_Å": {"Nb–Se": 2.4, "Rb–Se": 3.46}, "neighbours": {"Rb1": "7 Se at 3.46 to 3.71 Å", "Rb2": "7 Se at 3.46 to 4.11 Å [2 more Se at 4.75 to 4.84 Å]", "Nb": "4 Se at 2.40 to 2.50 Å and 1 Nb at 2.99 Å [NbSe₄ tetrahedron, angles 106 to 114°]", "Se1": "1 Nb at 2.41 Å and 5 Rb at 3.46 to 3.78 Å", "Se2": "2 Nb at 2.49 and 2.50 Å (74° apart) and 4 Rb (1 at 3.46, 2 at 3.53 and 1 at 4.11 Å)", "Se3": "1 Nb at 2.40 Å and 5 Rb at 3.46 to 3.71 Å"}, "lowest_mixture_of_other_formulas": [{"formula": "Rb3NbSe4", "space_group": "Pnma", "share_of_atoms": 0.867, "formation_energy_eV_per_atom": -1.34, "structure_is_by_analogy": true}, {"formula": "RbNb6Se8", "space_group": "P-3", "share_of_atoms": 0.125, "formation_energy_eV_per_atom": -1.107, "structure_is_from": "the Materials Project"}, {"formula": "Nb", "share_of_atoms": 0.008}], "energy_above_that_mixture_meV_per_atom": 29}, "notes_on_the_results": {"notes": ["Through its 4 Se, Nb shares an edge with 1 Nb. That count leaves out Rb.", "No moments survive from a start with parallel spins.", "The band gap is indirect, from the zone-boundary point k = (0.5, 0.5, 0) to Γ. The least direct gap lies at the zone-boundary point k = (0.5, 0, 0.5). Here k is in the reciprocal axes of the conventional cell."], "on_the_method": {"known_error": "On compounds with a large volume per atom in our tests, it missed measured formation enthalpies by 0.06 eV per atom and volumes by 1.7% on average. Its competing phases and elements may have used any of our builds. Put on one zero, their energies agreed within 0.13 meV per atom in nine of ten, but about one magnetic run in fifty ended in another state."}}, "run_times": {"relaxation_and_ground_state": ["The learned potential PET-MAD, first guess at the structure, which DFT may not use (12 atoms): 11 s on 4 vCPUs (AMD EPYC).", "r²SCAN+rVV10 single point, 2 runs (12 atoms): 5 s (3×3×3 k-mesh, spin-polarised) and 25 s (100 k-points) on 16 vCPUs.", "r²SCAN+rVV10 relaxation (12 atoms, 3×3×3 k-mesh, 8 steps): 24 s on 16 vCPUs (Intel Xeon).", "r²SCAN+rVV10 single point with band energies, 2 runs (12 atoms, 36 k-points): 12 s (bands at 59 k-points) and 21 s (bands at 105 k-points) on 16 vCPUs.", "Together these used 24 vCPU-minutes."]}}